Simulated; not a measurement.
{"formula": "HfNi9Si2", "space_group": "P4/mmm", "property": "relaxed structure and formation energy", "method": {"name": "r²SCAN", "program": "dft", "known_error": "On alloys and other crystals with few anions or none in our tests, it missed measured formation enthalpies by 0.05 eV per atom and volumes by 1.5% on average. Its competing phases and elements may have used any of our builds. Put on one zero, their energies agreed within 0.13 meV per atom in nine of ten, but about one magnetic run in fifty ended in another state."}, "notes": ["A learned potential took the relaxation's first steps, and DFT finished it. No distortion of lower symmetry was looked for, except any that an order of spins or orbitals brings, so the crystal may be unstable against one.", "The values with spin–orbit coupling rest on a further run, with no atom moved. All the others leave it out.", "The hull is built from a list of measured and predicted phases of these elements, in the same method. Most of those were relaxed by a learned potential and then loosely by DFT, which in a few left the potential's cell as it was.", "In our tests the cohesive energies of 22 transition metals missed by 0.4 eV per atom on average, and a compound carries its elements' errors in proportion.", "The states at the Fermi level are averaged over about 0.1 eV.", "A label such as Ni1 counts that element's sites, in the structure's order.", "The formation energy is relative to hcp Hf, ferromagnetic fcc Ni and diamond Si.", "Our list of phases has no other structure of this formula, so none was compared."], "structure": {"cell": {"a": 3.571, "c": 10.473}, "sites": [["Hf", "1a", 0, 0, 0], ["Ni", "1c", 0.5, 0.5, 0], ["Ni", "2e", 0, 0.5, 0.5], ["Ni", "2h", 0.5, 0.5, 0.3418], ["Ni", "4i", 0, 0.5, 0.1829], ["Si", "2g", 0, 0, 0.3396]], "relaxed_in": "r²SCAN", "before_relaxation": {"source": "a calculated one from the Alexandria database", "space_group": "P4/mmm", "cell": {"a": 3.609, "c": 10.581}, "sites": [["Hf", "1a", 0, 0, 0], ["Ni", "1c", 0.5, 0.5, 0], ["Ni", "2e", 0, 0.5, 0.5], ["Ni", "2h", 0.5, 0.5, 0.3415], ["Ni", "4i", 0, 0.5, 0.1823], ["Si", "2g", 0, 0, 0.3397]]}}, "values": {"formation_energy_eV_per_atom": -0.434, "energy_above_hull_meV_per_atom": 23, "cohesive_energy_eV_per_atom": 5.23, "band_gap_eV": 0.0, "states_at_fermi_level_per_eV_per_atom": 0.39, "unenhanced_sommerfeld_coefficient_mJ_per_K2_per_mol_of_atoms": 0.91, "density_g_per_cm3": 9.49, "volume_Å3_per_atom": 11.13, "magnetic_order": "none", "formation_energy_with_spin_orbit_eV_per_atom": -0.436, "band_gap_with_spin_orbit_eV": 0.0, "states_at_fermi_level_with_spin_orbit_per_eV_per_atom": 0.39, "dimensions_of_bonding": 3, "is_polar": false, "nearest_neighbours_Å": {"Ni–Si": 2.42, "Ni–Ni": 2.44, "Hf–Ni": 2.52}, "neighbours": {"Hf": "12 Ni (4 at 2.52 and 8 at 2.62 Å) [cuboctahedron]", "Ni1": "4 Hf at 2.52 Å and 8 Ni at 2.62 Å [cuboctahedron]", "Ni2": "8 Ni (4 at 2.44 and 4 at 2.52 Å) and 4 Si at 2.45 Å [cuboctahedron]", "Ni3": "8 Ni at 2.44 Å and 4 Si at 2.52 Å [cuboctahedron]", "Ni4": "2 Si at 2.42 Å, 8 Ni (2 at 2.44, 4 at 2.52 and 2 at 2.62 Å) and 2 Hf at 2.62 Å [cuboctahedron]", "Si": "12 Ni (4 at 2.42, 4 at 2.45 and 4 at 2.52 Å) [cuboctahedron]"}, "shortest_distances_of_other_pairs_Å": {"Si–Si": 3.36, "Hf–Si": 3.56, "Hf–Hf": 3.57}, "lowest_mixture_of_other_formulas": [{"formula": "Ni3Si", "space_group": "Pm-3m", "share_of_atoms": 0.667, "formation_energy_eV_per_atom": -0.437, "structure_is_from": "the Materials Project"}, {"formula": "HfNi3", "space_group": "R-3m", "share_of_atoms": 0.333, "formation_energy_eV_per_atom": -0.498, "structure_is_from": "the Materials Project"}], "energy_above_that_mixture_meV_per_atom": 23}, "notes_on_the_results": {"notes": ["The relaxed crystal is itself among the listed phases, one from Alexandria.", "No lower state came from starting with parallel or opposed spins."]}, "run_times": {"relaxation_and_ground_state": ["The learned potential PET-OMat, first guess at the structure, which DFT may not use (12 atoms): 9 s on 4 vCPUs (AMD EPYC).", "r²SCAN single point, 9 runs (12 atoms): from 10 s (256 k-points, light settings) to 45 s (256 k-points, spin-polarised, light settings) on 4 vCPUs (AMD EPYC), summing to 3.3 min.", "r²SCAN single point, 2 runs (24 atoms, 128 k-points, spin-polarised, light settings): 18 to 30 s each on 16 vCPUs (AMD EPYC).", "r²SCAN relaxation (12 atoms, 288 k-points, 6 steps): 13 s on 16 vCPUs (AMD EPYC).", "r²SCAN single point with band energies (12 atoms, 324 k-points, bands at 164 k-points): 7 s on 16 vCPUs (AMD EPYC).", "r²SCAN single point with density of states (12 atoms, 128 k-points, 1,024-point k-mesh for the density of states): 19 s on 4 vCPUs (AMD EPYC).", "r²SCAN+SOC single point with density of states (12 atoms, 128 k-points, 1,024-point k-mesh for the density of states): 18 s on 16 vCPUs (AMD EPYC).", "Together these used 38 vCPU-minutes."]}}